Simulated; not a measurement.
{"formula": "CoAuSe2", "space_group": "R-3m", "property": "Bader charges", "method": {"name": "r²SCAN, with Bader's analysis of the density", "program": "our DFT code", "known_error": "In our tests on over 100 crystals, our DFT code's and VASP's mean charges of an element differed by 0.01 e in the median, and by about 0.3 e at most, in perchlorates, where our DFT code's match a calculation with all the electrons."}, "notes": ["A Bader charge is not an oxidation state: in a salt it's usually smaller, and in an alloy it also counts how the atoms share the space.", "Our own script averages the atoms' charges, and gives any maximum of the density on a bond between two like atoms of a non-metal or metalloid to those atoms.", "Electrons between the atoms, as in an electride, count as an atom's unless the density has a maximum there.", "The values leave out spin–orbit coupling."], "caution": "The crystal's structure or ground state is in some doubt; see the notes after the results.", "structure": {"cell": {"a": 3.539, "c": 21.808}, "sites": [["Co", "3a", 0, 0, 0], ["Au", "3b", 0, 0, 0.5], ["Se", "6c", 0, 0, 0.3885]], "relaxed_in": "r²SCAN", "starting_structure": "a calculated one from the Alexandria database"}, "values": {"mean_charges_e": {"Co": 0.61, "Au": 0.04, "Se": -0.33}, "mean_basin_volumes_Å3": {"Co": 10.2, "Au": 26.6, "Se": 21.0}}, "ground_state": {"method": "r²SCAN", "program": "our DFT code", "energy_above_hull_meV_per_atom": 0, "magnetic_order": "none"}, "notes_on_the_results": {"notes": ["The remaining notes are on the crystal's structure and ground state.", "The crystal's relaxation began in space group C2/m with 8 atoms in the primitive cell, and ended within 0.03 Å of the higher symmetry of space group R-3m.", "The ground state's bands, in r²SCAN, touch or overlap only slightly, and that functional can close a real gap.", "Spin–orbit coupling takes the ground state's density of states at the Fermi level from 0.05 to 0.08 per eV per atom."]}, "run_times": {"this_property": ["Our DFT code, r²SCAN single point with Bader charges (4 atoms, 2,700 k-points): 40 s on 4 vCPUs (Intel Xeon)."]}}